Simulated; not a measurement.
{"formula": "As2Te3", "space_group": "C2/m", "property": "shifts of the vibrations at Γ with pressure", "method": {"name": "harmonic modes at Γ, from force constants by displacements in r²SCAN+rVV10, in cells with 2% less and more volume, with the shape and atoms relaxed", "program": "The DFT code, with our own scripts for the modes and their slopes", "known_error": "In our tests on 14 insulators without moments, half of 62 measured slopes, all under 10 cm⁻¹ per GPa, were met within 0.4, and nine in ten within 1.1."}, "notes": ["A Grüneisen parameter is −d ln ν/d ln V, and a slope is that times the frequency over the bulk modulus, both at zero pressure and 0 K.", "Under 50 cm⁻¹ neither a Grüneisen parameter nor a slope counts as a value, since a small error in the forces can change them much.", "In our tests, two codes' Grüneisen parameters differed by up to 0.15 for lines above 170 cm⁻¹, and mostly by up to 0.4 for those from 90 to 150, and none under 90 was compared. For a line near 90 cm⁻¹ that pressure softens fast, they were −5.9 and −4.4.", "Polar modes are taken at their transverse frequencies.", "The cell's angles change too, so the axes' changes needn't add up to the volume's.", "The values leave out spin–orbit coupling.", "The remaining notes are on the crystal's structure and ground state.", "Without spin–orbit coupling, a narrow gap in r²SCAN+rVV10 of a compound of Sb, Te, Hg or Tl can be too wide as well as too narrow.", "With spin–orbit coupling a gap in r²SCAN+rVV10 is usually too narrow, so it needn't be nearer the real one than the gap without."], "structure": {"cell": {"a": 14.624, "b": 4.022, "c": 9.994, "beta": 94.77}, "sites": [["As", "4i", 0.1179, 0, 0.4386], ["As", "4i", 0.295, 0, 0.8586], ["Te", "4i", 0.1284, 0, 0.9681], ["Te", "4i", 0.2787, 0, 0.336], ["Te", "4i", 0.465, 0, 0.712]], "relaxed_in": "r²SCAN+rVV10", "starting_structure": "a measured one from the Crystallography Open Database"}, "values": {"highest_mode_slope_cm-1_per_GPa": -1.4, "highest_mode_gruneisen_parameter": -0.17, "least_gruneisen_parameter_of_modes_from_50_cm-1": -0.2, "modes": [{"frequency_cm-1": 38, "symmetry": "Bu", "allowed_in": "infrared", "gruneisen_parameter": null, "slope_cm-1_per_GPa": null, "kinetic_energy_and_motion": "Te 69%, As 31%"}, {"frequency_cm-1": 41, "symmetry": "Ag", "allowed_in": "Raman", "gruneisen_parameter": null, "slope_cm-1_per_GPa": null, "kinetic_energy_and_motion": "Te 68%, As 32%"}, {"frequency_cm-1": 49, "symmetry": "Bg", "allowed_in": "Raman", "gruneisen_parameter": null, "slope_cm-1_per_GPa": null, "kinetic_energy_and_motion": "Te 57%, As 43%"}, {"frequency_cm-1": 49, "symmetry": "Ag", "allowed_in": "Raman", "gruneisen_parameter": null, "slope_cm-1_per_GPa": null, "kinetic_energy_and_motion": "Te 71%, As 29%"}, {"frequency_cm-1": 59, "symmetry": "Au", "allowed_in": "infrared", "gruneisen_parameter": 1.2, "slope_cm-1_per_GPa": 3.0, "kinetic_energy_and_motion": "Te 66%, As 34%"}, {"frequency_cm-1": 68, "symmetry": "Bg", "allowed_in": "Raman", "gruneisen_parameter": 0.7, "slope_cm-1_per_GPa": 1.9, "kinetic_energy_and_motion": "Te 82%, As 18%"}, {"frequency_cm-1": 69, "symmetry": "Ag", "allowed_in": "Raman", "gruneisen_parameter": 1.4, "slope_cm-1_per_GPa": 3.9, "kinetic_energy_and_motion": "Te 73%, As 27%"}, {"frequency_cm-1": 76, "symmetry": "Bu", "allowed_in": "infrared", "gruneisen_parameter": 0.8, "slope_cm-1_per_GPa": 2.5, "kinetic_energy_and_motion": "Te 72%, As 28%"}, {"frequency_cm-1": 81, "symmetry": "Au", "allowed_in": "infrared", "gruneisen_parameter": 0.5, "slope_cm-1_per_GPa": 1.7, "kinetic_energy_and_motion": "As 53%, Te 47%; stretches As–Te"}, {"frequency_cm-1": 91, "symmetry": "Bu", "allowed_in": "infrared", "gruneisen_parameter": 0.1, "slope_cm-1_per_GPa": 0.3, "kinetic_energy_and_motion": "Te 77%, As 23%"}, {"frequency_cm-1": 93, "symmetry": "Ag", "allowed_in": "Raman", "gruneisen_parameter": 0.7, "slope_cm-1_per_GPa": 2.7, "kinetic_energy_and_motion": "Te 85%"}, {"frequency_cm-1": 103, "symmetry": "Ag", "allowed_in": "Raman", "gruneisen_parameter": 0.6, "slope_cm-1_per_GPa": 2.6, "kinetic_energy_and_motion": "Te 75%, As 25%"}, {"frequency_cm-1": 106, "symmetry": "Bu", "allowed_in": "infrared", "gruneisen_parameter": 0.4, "slope_cm-1_per_GPa": 1.6, "kinetic_energy_and_motion": "Te 95%"}, {"frequency_cm-1": 107, "symmetry": "Bg", "allowed_in": "Raman", "gruneisen_parameter": 1.0, "slope_cm-1_per_GPa": 4.3, "kinetic_energy_and_motion": "As 74%, Te 26%; stretches As–Te"}, {"frequency_cm-1": 108, "symmetry": "Au", "allowed_in": "infrared", "gruneisen_parameter": 0.2, "slope_cm-1_per_GPa": 1.0, "kinetic_energy_and_motion": "Te 80%, As 20%"}, {"frequency_cm-1": 108, "symmetry": "Bg", "allowed_in": "Raman", "gruneisen_parameter": 0.4, "slope_cm-1_per_GPa": 2.0, "kinetic_energy_and_motion": "Te 92%"}, {"frequency_cm-1": 124, "symmetry": "Ag", "allowed_in": "Raman", "gruneisen_parameter": 0.3, "slope_cm-1_per_GPa": 1.6, "kinetic_energy_and_motion": "Te 74%, As 26%"}, {"frequency_cm-1": 132, "symmetry": "Ag", "allowed_in": "Raman", "gruneisen_parameter": 0.0, "slope_cm-1_per_GPa": 0.2, "kinetic_energy_and_motion": "Te 71%, As 29%; stretches As–Te"}, {"frequency_cm-1": 136, "symmetry": "Au", "allowed_in": "infrared", "gruneisen_parameter": 0.2, "slope_cm-1_per_GPa": 1.4, "kinetic_energy_and_motion": "As 65%, Te 35%; stretches As–Te"}, {"frequency_cm-1": 138, "symmetry": "Bg", "allowed_in": "Raman", "gruneisen_parameter": -0.2, "slope_cm-1_per_GPa": -1.3, "kinetic_energy_and_motion": "As 57%, Te 43%; stretches As–Te"}, {"frequency_cm-1": 141, "symmetry": "Bu", "allowed_in": "infrared", "gruneisen_parameter": -0.2, "slope_cm-1_per_GPa": -1.3, "kinetic_energy_and_motion": "Te 62%, As 38%"}, {"frequency_cm-1": 179, "symmetry": "Ag", "allowed_in": "Raman", "gruneisen_parameter": -0.09, "slope_cm-1_per_GPa": -0.7, "kinetic_energy_and_motion": "As 64%, Te 36%; stretches As–Te"}, {"frequency_cm-1": 182, "symmetry": "Bu", "allowed_in": "infrared", "gruneisen_parameter": -0.08, "slope_cm-1_per_GPa": -0.6, "kinetic_energy_and_motion": "As 72%, Te 28%; stretches As–Te"}, {"frequency_cm-1": 188, "symmetry": "Ag", "allowed_in": "Raman", "gruneisen_parameter": -0.08, "slope_cm-1_per_GPa": -0.6, "kinetic_energy_and_motion": "As 82%, Te 18%; stretches As–Te"}, {"frequency_cm-1": 197, "symmetry": "Bu", "allowed_in": "infrared", "gruneisen_parameter": -0.05, "slope_cm-1_per_GPa": -0.5, "kinetic_energy_and_motion": "As 73%, Te 27%; stretches As–Te"}, {"frequency_cm-1": 201, "symmetry": "Bu", "allowed_in": "infrared", "gruneisen_parameter": -0.07, "slope_cm-1_per_GPa": -0.6, "kinetic_energy_and_motion": "As 73%, Te 27%; stretches As–Te"}, {"frequency_cm-1": 203, "symmetry": "Ag", "allowed_in": "Raman", "gruneisen_parameter": -0.17, "slope_cm-1_per_GPa": -1.4, "kinetic_energy_and_motion": "As 72%, Te 28%; stretches As–Te"}], "bulk_modulus_GPa": 24, "percent_change_of_axes_for_1_percent_of_volume": {"a": 0.51, "b": 0.08, "c": 0.39}}, "measured": ["Measured: bulk modulus 24 GPa (powder, high-pressure X-ray diffraction)."], "ground_state": {"method": "r²SCAN+rVV10", "program": "dft", "energy_above_hull_meV_per_atom": 0, "magnetic_order": "none"}, "notes_on_the_results": {"notes": ["A separate calculation of its harmonic spectrum, by frozen waves, found no imaginary mode at its own wavevectors."]}, "run_times": {"this_property": ["r²SCAN+rVV10 relaxation in a fixed cell, 9 runs (10 atoms, 120 k-points): from 11 s (3 steps) to 25 s (6 steps) on 16 vCPUs (AMD EPYC), summing to 2.6 min.", "r²SCAN+rVV10 finite-difference Γ-point phonons with their ground state, 4 runs (10 atoms): from 2.4 min (120 k-points) to 11 min (576 k-points) on 16 vCPUs (AMD EPYC), summing to 33 min.", "Together these used 9.6 vCPU-hours."]}}